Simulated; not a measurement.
{"formula": "NaAg2InF8", "space_group": "I422", "property": "Bader charges", "method": {"name": "r²SCAN, with Bader's analysis of the density", "program": "our DFT code", "known_error": "In our tests on over 100 crystals, our DFT code's and VASP's mean charges of an element differed by 0.01 e in the median, and by about 0.3 e at most, in perchlorates, where our DFT code's match a calculation with all the electrons."}, "notes": ["A Bader charge is not an oxidation state: in a salt it's usually smaller, and in an alloy it also counts how the atoms share the space.", "Our own script averages the atoms' charges, and gives any maximum of the density on a bond between two like atoms of a non-metal or metalloid to those atoms.", "The remaining notes are on the crystal's structure and ground state.", "r²SCAN can choose the wrong magnetic order, or give one to a crystal that really has none."], "caution": "The crystal's structure or ground state is in some doubt; see the notes after the results.", "structure": {"cell": {"a": 5.394, "c": 10.651}, "sites": [["Na", "2a", 0, 0, 0], ["Ag", "4d", 0, 0.5, 0.25], ["In", "2b", 0, 0, 0.5], ["F", "16k", 0.1841, 0.2868, 0.6139]], "relaxed_in": "r²SCAN", "starting_structure": "a calculated one, made by putting other elements into a structure from the Materials Project or the Crystallography Open Database and relaxing it with the learned potential PET-OMat"}, "values": {"mean_charges_e": {"Na": 0.91, "Ag": 1.28, "In": 2.23, "F": -0.71}, "mean_basin_volumes_Å3": {"Na": 8.0, "Ag": 15.4, "In": 10.8, "F": 13.1}}, "ground_state": {"method": "r²SCAN", "program": "our DFT code", "energy_above_hull_meV_per_atom": 6, "magnetic_order": "antiferromagnetic"}, "notes_on_the_results": {"notes": ["The remaining notes are on the crystal's structure and ground state.", "Without a U, the gap in r²SCAN of a compound with moments on an open d shell can be several times too narrow."]}, "run_times": {"this_property": ["Our DFT code, r²SCAN single point with Bader charges (24 atoms, 128 k-points, spin-polarised): 22 s on 16 vCPUs (Intel Xeon)."]}}